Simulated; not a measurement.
{"formula": "Mn2CoSn", "space_group": "Imm2", "property": "core-level shift in X-ray photoemission", "of": {"line": "Co 2p", "reference": "CoTe₂, in space group 164"}, "method": {"name": "r²SCAN without spin–orbit coupling, with a core electron lifted to the Fermi level on one atom in a supercell of 32 atoms, and the valence electrons relaxed (ΔSCF). Our own script subtracts the reference crystal's result", "program": "VASP 6.6.1", "known_error": "Our only tests on magnets were ten lines of Fe, Co, Ni, NiO, Co₃Sn₂S₂, CuBi₂O₄ and VN (to which r²SCAN gives moments), of which divalent Cu's lay 1.5 eV below the measured one, and the others from 0.7 below to 0.4 above, while in ionic oxides without moments most lines were about 1 eV too high."}, "notes": ["A positive shift is a higher binding energy than the reference's. The initial-state part is from the level's depth in the ground state, and the screening part is positive where the hole is screened less well than in the reference. Satellites, vibrations and surfaces are left out.", "The level's depth is from the crystal's own cell, and the screening part from two runs of the supercell with the same settings, with the hole and without. There the hole's atom is a species of its own, and the others may have softer PAW files.", "The reference was calculated at its structure as relaxed in r²SCAN+rVV10.", "The remaining notes are on the crystal's structure and ground state.", "r²SCAN puts the magnetic metals Cr, Fe and Co too low in energy beside many of their compounds, so one that has been made can seem unstable, most of all where that element is among its competing phases. r²SCAN puts grey tin, the reference for Sn, about 0.1 eV per atom too far below white tin, the metal (against the real difference in Mehl et al., arXiv:2010.07168). So a metal's formation energy can be about 0.1 eV too high for each Sn atom, as our fit to measured intermetallics also finds, with a wide scatter. That changes its energy above the hull only where elemental Sn is a competing phase.", "r²SCAN can give a metal moments that are too large, or that the real one lacks, and can choose the wrong order.", "r²SCAN's large moments on Mn made several metals' volumes over 5% too large in our tests."], "caution": "Some of these results are doubtful; see the notes after them.", "values": {"binding_energy_from_the_fermi_level_eV": 778.18, "binding_energy_shift_eV": 0.12, "initial_state_part_eV": 0.77, "screening_part_eV": -0.65, "counted_from": "the Fermi level", "reference_counted_from": "the Fermi level"}, "structure": {"cell": {"a": 3.53, "b": 4.175, "c": 8.188}, "sites": [["Mn", "2a", 0, 0, 0], ["Mn", "2b", 0, 0.5, 0.2531], ["Co", "2a", 0, 0, 0.515], ["Sn", "2b", 0, 0.5, 0.7606]], "relaxed_in": "r²SCAN", "starting_structure": "a calculated one from the Materials Project"}, "ground_state": {"method": "r²SCAN", "program": "our DFT code", "energy_above_hull_meV_per_atom": 142, "magnetic_order": "antiferromagnetic"}, "notes_on_the_results": {"notes": ["The spins were started in the crystal's antiferromagnetic order. The reference, CoTe₂, is calculated with no moments allowed, so any shift includes what the moments themselves do. The calculated moment on Co, if it is real, would split the line into a multiplet. That is left out, since the level is averaged over both spins, so a spectrum's tallest peak may lie elsewhere. The hole changes its atom's valence moment from 1.8 to 0.3 μB. A real line then has satellites, and this is the energy of its best screened part.", "The remaining notes are on the crystal's structure and ground state.", "The crystal's relaxation began in space group F-43m with 4 atoms in the primitive cell, and didn't keep that symmetry.", "Against the structure on which the magnetic orders were first compared, the lowest one's relaxation strains the crystal by up to 26.4% and shifts atoms by up to 0.05 Å."]}, "run_times": {"this_property": ["VASP, r²SCAN ground state with its core levels, 2 runs: 1.9 min (3 atoms, 3,600 k-points) and 14 min (8 atoms, 672 k-points, spin-polarised) on 16 vCPUs (AMD EPYC).", "VASP, r²SCAN ΔSCF core-level binding energy from a ground state and a core-hole run, 2 runs: 18 min (32 atoms, 63 k-points, spin-polarised) and 18 min (54 atoms, 25 k-points) on 16 vCPUs (AMD EPYC).", "Together these used 14 vCPU-hours.", "Its runs, timed or not, include those on its reference."]}}